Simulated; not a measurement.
{"formula": "ZnUO4", "space_group": "Cmmm", "property": "refractive index and optical absorption", "method": {"name": "r²SCAN by independent particles, moved to HSE06's gap, without excitons, local fields, phonons or spin–orbit coupling", "program": "dft", "known_error": "In our tests on 54 crystals with direct gaps over 1.2 eV, it missed the refractive index measured below the gap by 3% on average, while Abbe numbers were about a quarter too high, and absorption near the edge was often only half the measured."}, "notes": ["The onsets share the error of HSE06's gap. In our three tests on gaps that end in an empty f level, HSE06 without spin–orbit coupling lay 0 to 1.1 eV above the measured optical gap.", "Coordinates of k are in the reciprocal axes of the conventional cell.", "The remaining notes are on the crystal's structure and ground state.", "Where empty 5f levels set the gap, that in r²SCAN can be far narrower than a hybrid functional's, and we haven't tested it against measurement.", "With spin–orbit coupling a gap in r²SCAN is usually too narrow, so it needn't be nearer the real one than the gap without."], "caution": "Some of these results are doubtful; see the notes after them.", "values": {"refractive_index_at_long_wavelengths": 2.17, "electronic_permittivity": 4.73, "refractive_index_at_589_nm": 2.24, "refractive_index_at_589_nm_by_polarisation": {"along a": 2.31, "along b": 2.08, "along c": 2.34}, "birefringence_at_long_wavelengths": 0.234, "birefringence_at_589_nm": 0.264, "abbe_number": 22, "onset_of_direct_absorption_at_1_per_μm_eV": 3.87, "onset_above_band_gap_eV": 0.19, "onset_of_direct_absorption_at_10_per_μm_eV": 4.24, "direct_absorption_at_589_nm_per_μm": 0, "efficiency_of_an_ideal_solar_cell_0.5_μm_thick_by_direct_absorption_percent": 0.2}, "structure": {"cell": {"a": 6.578, "b": 6.469, "c": 3.528}, "sites": [["Zn", "2a", 0, 0, 0], ["U", "2c", 0.5, 0, 0.5], ["O", "4h", 0.2062, 0, 0.5], ["O", "4i", 0, 0.3026, 0]], "relaxed_in": "r²SCAN", "starting_structure": "a guess, made by putting other elements into another crystal's structure, and relaxing or resizing it with learned potentials"}, "ground_state": {"method": "r²SCAN", "program": "dft", "energy_above_hull_meV_per_atom": 0, "magnetic_order": "none"}, "notes_on_the_results": {"notes": ["Every transition is moved up by 1.65 eV, which makes the least direct gap 3.77 eV, as in HSE06. The band gap in HSE06 is 3.68 eV, and without phonons nothing is absorbed between the two.", "The transition across r²SCAN's least direct gap, at the zone-boundary point k = (1, 0, 0), is forbidden or nearly so: its Kane energy 2|p|²/m is under 0.01 eV. No transition at that point up to 3.0 eV higher has a mean Kane energy of 1 eV.", "Some polarisation reaches 1 per μm at 3.86 eV, and at 4.03 eV all of them do, a spread of 0.17 eV. By axis, it is first reached at 4.03 eV along a, 3.86 eV along b and 3.86 eV along c.", "Up to 11 eV, the mean ε₂, smoothed by 0.1 eV, has peaks of 4.5 at 4.6 eV, 4.2 at 5.5 eV, 4.1 at 7.2 eV and 6.3 at 8.2 eV.", "With an empty 5f shell, the real absorption can begin far under HSE06's gap. UO₃'s begins about 1 eV under it (Wei et al., Chem. Sci. 16, 6744, 2025), and uranyl salts absorb from 2.5 eV (Skrodzki et al., Sci. Rep. 8, 11629, 2018), though our HSE06 gives UO₂F₂ a gap of 5.0 eV. If p, d or f levels of uranium form a band edge, spin–orbit coupling mixes them, which can brighten a weak or forbidden transition, though not one that parity forbids, and can shrink the spread between polarisations. r²SCAN misplaces the f levels of uranium, so the transitions from or to them are unreliable.", "Spin–orbit coupling, which is left out, narrows the least direct gap by 0.32 eV, and may move the onsets by as much."]}, "run_times": {"this_property": ["HSE06 single point with band energies (6 atoms, 128 k-points, bands at 2 k-points): 21 s on 16 vCPUs (AMD EPYC).", "r²SCAN single point with independent-particle optics (6 atoms, 200 k-points, 100-point k-mesh for the optics, 55 bands, k·p interpolation between the k-points): 31 s on 4 vCPUs (AMD EPYC).", "r²SCAN single point with independent-particle optics (6 atoms, 200 k-points, 1 k-point for the optics, 22 empty bands): 9 s on 4 vCPUs (AMD EPYC).", "Together these used 8.3 vCPU-minutes."]}}